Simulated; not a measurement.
{"formula": "KHgPd2F8", "space_group": "P-1", "property": "plasma frequency and Fermi velocity", "method": {"name": "r²SCAN", "program": "The DFT code and BoltzTraP2 26.3.1", "known_error": "In our tests on 28 metals, its plasma frequencies missed the measured ones by 13% in the median and were mostly too high, most of all in the magnets Fe and FeSn, at 1.7 and 2.6 times the measured."}, "notes": ["BoltzTraP2 interpolated the bands from 4599 irreducible k-points. The sums over the Fermi surface are at 300 K, without spin–orbit coupling. The plasma frequency is Drude's, unscreened. All electrons are taken to have one mean free path λ, which isn't calculated. Correlations that make electrons heavier are left out.", "These are the figures of the magnetic order that is given, and can change much with that order.", "The remaining notes are on the crystal's structure and ground state.", "Without a U, r²SCAN can turn an insulating oxide or halide with moments into a metal.", "r²SCAN can give a metal moments that are too large, or that the real one lacks, and can choose the wrong order."], "caution": "Some of these results are doubtful; see the notes after them.", "structure": {"cell": {"a": 4.289, "b": 5.333, "c": 8.186, "alpha": 83.5, "beta": 88.41, "gamma": 80.96}, "sites": [["K", "1a", 0, 0, 0], ["Hg", "1b", 0, 0, 0.5], ["Pd", "2i", 0.4933, 0.5025, 0.2738], ["F", "2i", 0.0959, 0.7366, 0.2993], ["F", "2i", 0.1107, 0.7336, 0.7458], ["F", "2i", 0.423, 0.275, 0.4754], ["F", "2i", 0.4352, 0.2859, 0.9256]], "relaxed_in": "r²SCAN", "starting_structure": "a calculated one from the Alexandria database"}, "values": {"plasma_frequency_eV": 0.49, "rms_fermi_velocity_1e5_m_per_s": 0.96, "resistivity_times_mean_free_path_1e-16_ohm_m2": 214, "lowest_plasma_frequency_eV": 0.06, "highest_plasma_frequency_eV": 0.81, "resistivity_times_mean_free_path_along_best_axis_1e-16_ohm_m2": 79.2, "resistivity_times_mean_free_path_along_worst_axis_1e-16_ohm_m2": null, "spin_polarisation_of_current_percent": -100}, "ground_state": {"method": "r²SCAN", "program": "dft", "energy_above_hull_meV_per_atom": 72, "magnetic_order": "ferromagnetic", "kind_of_order_is_decided_in_this_method": false}, "notes_on_the_results": {"notes": ["The plasma frequency is 0.81 eV along c, 0.23 at 3° from a and 0.06 normal to the ac plane, with a root mean square of 0.49.", "The resistivity times λ is 79.2 × 10⁻¹⁶ Ω m² along c, 751 at 3° from a and 12000 normal to the ac plane, with a harmonic mean of 214. A product of over 999 isn't given as a value, since it is only rough, and the k-mesh's noise can make it far too low.", "The mean plasma frequency is 0.00 eV for the majority spin and 0.49 eV for the minority spin, which add in squares. In these sums the two spins have 0.00 and 0.15 states per eV and atom. With one relaxation time, the current's spin polarisation is 100%, in favour of the minority spin.", "A plasma frequency under 0.2 eV may be mostly the k-mesh's noise.", "In this method it has few carriers, whose number rests on a slight overlap of the bands, so these figures are only rough.", "The remaining notes are on the crystal's structure and ground state.", "The magnetic order is undecided, since the lowest states are too close to rank with confidence."]}, "run_times": {"this_property": ["r²SCAN single point with band energies, 15 runs (12 atoms, 576 k-points, spin-polarised): from 57 s (bands at 657 k-points) to 2.4 min (bands at 535 k-points) on 16 vCPUs (Intel Xeon), summing to 20 min.", "BoltzTraP2, band interpolation and Boltzmann transport, 3 runs (12 atoms, 3 bands): from 3 s (217 irreducible k-points) to 10 s (1,607 irreducible k-points) on 4 vCPUs (AMD EPYC), summing to 18 s.", "BoltzTraP2, band interpolation and Boltzmann transport (12 atoms, 3 bands, 4,599 irreducible k-points): 38 s on 32 vCPUs (Intel Xeon).", "Together these used 5.8 vCPU-hours."]}}